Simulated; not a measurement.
{"formula": "Rb2Mg2TeO6", "space_group": "C2/m", "property": "orbital make-up of the electronic states", "method": {"name": "r²SCAN, with Löwdin's projections of the states", "program": "our DFT code", "known_error": "In our tests on 61 crystals, our DFT code and VASP agreed within 0.05 eV on a centre and 1 point on a share nine times in ten, but another choice of orbitals often changes a share by 10 to 60% of itself, and typically moves a centre by 0.1 eV, or by 0.3 for an early metal's d and 0.7 for a metal's p."}, "notes": ["Our DFT code projects the states on free atoms' orbitals, made orthogonal by Löwdin's method, and our own script averages over energy, so counts and shares are approximate.", "A shell's centre is the mean energy of the middle 80% of its filled states, over all its element's atoms, and its marks are the means around their 10% and 90% points. Its count includes its share of the bonds, so a formally empty shell has one too.", "What a shell has below the lowest energy that is counted, as in the 2s bands of N, O and F, is left out, so its count can be short.", "Energies are from the valence-band top, and states are counted down to −12 eV, or −17 for Rb 4p and Te 5s. A shell may have gaps between its marks, so its centre is a mean and needn't be a level. Weight in a distant band can pull a mark far out, and the centre too.", "The shares of the highest filled and the lowest empty state are means over any states that are degenerate with them. Those within 0.3 eV can differ, since a flatter band nearby can outweigh that state.", "These states are calculated without spin–orbit coupling, which would split Rb 4p and Te 5p.", "The remaining notes are on the crystal's structure and ground state.", "The gap in r²SCAN is typically 20 to 30% too narrow, by our tests."], "caution": "Some of these results are doubtful; see the notes after them.", "structure": {"cell": {"a": 5.399, "b": 9.236, "c": 6.832, "beta": 107.68}, "sites": [["Rb", "4g", 0, 0.1713, 0], ["Mg", "4h", 0, 0.3347, 0.5], ["Te", "2c", 0, 0, 0.5], ["O", "4i", 0.2464, 0, 0.3427], ["O", "8j", 0.2121, 0.1547, 0.6614]], "relaxed_in": "r²SCAN", "starting_structure": "a calculated one from the Alexandria database"}, "values": {"filled_shells": {"Rb 4p": {"electrons_per_atom": 6.0, "centre_eV": -9.61, "lower_mark_eV": -10.7, "upper_mark_eV": -8.7}, "Te 5s": {"electrons_per_atom": 0.7, "centre_eV": -8.51, "lower_mark_eV": -9.4, "upper_mark_eV": -8.3}, "Te 5p": {"electrons_per_atom": 1.3, "centre_eV": -4.54, "lower_mark_eV": -4.7, "upper_mark_eV": -4.2}, "O 2p": {"electrons_per_atom": 5.2, "centre_eV": -1.75, "lower_mark_eV": -4.6, "upper_mark_eV": -0.3}}, "shares_within_0.3_eV_of_the_valence_band_top_percent": {"O 2p": 98, "the rest": 2}, "shares_within_0.3_eV_of_the_conduction_band_bottom_percent": {"O 2p": 26, "Te 5s": 14, "the rest": 60}, "shares_of_the_highest_filled_state_percent": {"O 2p": 99, "the rest": 1}, "shares_of_the_lowest_empty_state_percent": {"O 2p": 22, "Te 5s": 12, "the rest": 66}}, "ground_state": {"method": "r²SCAN", "program": "our DFT code", "energy_above_hull_meV_per_atom": 0, "magnetic_order": "none"}, "notes_on_the_results": {"notes": ["The highest energy at which Rb 4p holds most of the states is −8.66 eV, with no empty range between that and the next filled states.", "The rest of the states lies in shells that aren't named, such as most elements' outer s, or in no orbital, as between the atoms. At the conduction-band bottom it is so large that the named shells are a poor description. Most metals' empty p shells aren't projected on, so their neighbours' counts and shares take in part of that weight."]}, "run_times": {"this_property": ["Our DFT code, r²SCAN single point with density of states (11 atoms, 144 k-points, 1,521-point k-mesh for the density of states): 13 s on 16 vCPUs (AMD EPYC)."]}}